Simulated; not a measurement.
{"formula": "AgAuSe", "space_group": "P2_1", "property": "optical response and colour of a metal", "method": {"name": "r²SCAN+rVV10", "program": "dft", "known_error": "In our tests on 21 metals, its reflectance near 633 nm missed the measured one by 4 percentage points in the median, but by 19 to 28 in copper, TiN and AuAl₂, and in an earlier test by 38 in VN."}, "notes": ["The spectrum is that of independent particles, without local fields or spin–orbit coupling. The free electrons' damping isn't calculated, but taken as 0.1 eV. The transitions between bands are smeared by 0.1 eV, and their lifetimes, which would smooth peaks and dips, are left out.", "A reflectance is a flat surface's at normal incidence, and the colour is that of its mirror reflection in daylight. They and ε are means over polarisations. The film is free-standing and has that mean ε, and the sunlight is AM1.5G. The sphere is far smaller than the wavelength, and a value for a range is a mean over photon energy.", "The remaining notes are on the crystal's structure and ground state.", "r²SCAN+rVV10 puts Cu's and Ag's filled d levels too high, so such a compound's gap is typically 0.6 to 1.1 eV too narrow, and can close."], "structure": {"cell": {"a": 4.4, "b": 5.656, "c": 5.519, "beta": 98.65}, "sites": [["Ag", "2a", 0.0302, 0, 0.4419], ["Au", "2a", 0.0031, 0.8611, 0.9463], ["Se", "2a", 0.3564, 0.653, 0.2759]], "relaxed_in": "r²SCAN+rVV10", "starting_structure": "a calculated one from the Alexandria database"}, "values": {"unscreened_plasma_energy_of_free_electrons_eV": null, "polarisation_of_plasmon_and_onset": "none, as they are those of the mean ε", "lowest_plasmon_eV": null, "interband_onset_eV": null, "reflectance_percent": {"450 nm": 38, "550 nm": 35, "633 nm": 35, "650 nm": 35}, "permittivity_at_633_nm": {"ε1": 11, "ε2": 6.6}, "interband_ε2": {"0.5 eV": 4.8, "0.75 eV": 4.6, "1 eV": 4.6, "1.25 eV": 6.8, "1.5 eV": 7.6, "2 eV": 6.5, "3 eV": 12, "5 eV": 7.5}, "colour_CIELAB": {"L*": 66, "a*": 1, "b*": -3, "C*": 3}, "sunlight_absorbed_by_an_opaque_piece_percent": 64, "daylight_through_a_10_nm_film_percent": 45, "width_of_hyperbolic_range_eV": 0.0, "absorption_of_a_small_sphere_in_water_um2_per_um3": {"400 to 700 nm": 8.1, "700 to 1350 nm": 2.6}, "mean_interband_ε2_from_800_to_2500_nm": 5.7}, "ground_state": {"method": "r²SCAN+rVV10", "program": "dft", "energy_above_hull_meV_per_atom": 59, "magnetic_order": "none"}, "notes_on_the_results": {"notes": ["In this method it is a semimetal, whose few free carriers depend on how the Fermi level is smeared. Their plasma energy comes out about 0.5 eV (0.7 along b, 0.6 nearly perpendicular to the ab plane and 0.2 at 4° from a), which is too rough to count as a value, and the plasmon gets none either.", "Up to 8 eV, the mean ε₂ of the transitions between bands has local peaks of 8.3 at 1.4 eV and 14 at 3.3 eV. It is already over 1 at 0.3 eV, the lowest energy that is looked at, so no onset is given.", "At 633 nm, depending on the polarisation, the reflectance runs from 33 to 36%, a contrast of 3 points.", "The absorption of a small sphere of it in water has no strong, clear peak between 0.5 and 5 eV, but rises to 60 μm² per μm³ by 5 eV. The sphere's plasmon needs ε₁ near −3.5 and a small ε₂.", "From 4.32 eV to 8 eV, the highest that is looked at, ε₁ is negative for one polarisation and positive for another. But to count as hyperbolic it has to be larger in size than ε₂ in both, and no such range is 0.05 eV wide. Within that stretch it comes nearest at 4.88 eV, where ε is −2.2 + 8.1i at 40° from a and 2.4 + 7.1i at 31° from c.", "r²SCAN+rVV10 puts the filled d bands of Ag and Au too high, so any transitions from them begin too low, in a true metal by some tenths of an eV.", "The remaining notes are on the crystal's structure and ground state.", "Another structure of this formula, one from Alexandria in space group C2/m, lies 37 meV per atom below the crystal."]}, "run_times": {"this_property": ["r²SCAN+rVV10 single point with independent-particle optics (6 atoms, 450 k-points, 94 bands, k·p interpolation between the k-points): 2.4 min on 4 vCPUs (AMD EPYC)."]}}